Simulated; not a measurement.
{"formula": "PbVO2(SeO3)F", "space_group": "Pbca", "property": "the gap in a hybrid that is tuned to an exact condition in this crystal", "method": {"name": "an optimally tuned hybrid, starting from the crystal as relaxed in r²SCAN", "program": "Our DFT code; Quantum ESPRESSO 7.5 and the patched development version 8.0dev_s227 for the tuning; Wannier90 4.0.3", "run_in": "an optimally tuned hybrid with spin–orbit coupling", "in_general": "It is a PBE-based variant of Wing et al.'s hybrid (arXiv:2012.03278). Exact exchange has a share 1/ε∞ at long range. At short range it is tuned until removing an electron from a valence Wannier function costs its level's depth. Elements beyond Ni bring spin–orbit coupling. On 16 simple solids' measured cells, ours missed measured gaps by 0.13 eV on average, 0.4 at worst, allowing for omitted zero-point motion. Quantum ESPRESSO gives the energies, Wannier90 the function, pydefect the images' term and our DFT code the bands. Our own scripts find the share and the function's level and spread, and take spin–orbit coupling and off-mesh edges from a simpler hybrid.", "caveats": ["With r²SCAN's permittivity in place of a hybrid's, this version's gaps lay 0.1 eV under the published method's on average in 16 solids, and 0.3 eV under at most."]}, "notes": ["The crystal as relaxed in r²SCAN was calculated, with no atom moved, in a hybrid based on PBE whose share of exact exchange changes smoothly with the distance between electrons, from one value to another, and is half-way at 1.3 Å. That distance, set by a range parameter of 0.2 per bohr, is held fixed. Quantum ESPRESSO and Wannier90 tuned the share, and our DFT code gave the bands.", "None of the solids behind this hybrid's stated error has an element beyond Ba, so its error here may be larger."], "structure": {"cell": {"a": 8.159, "b": 12.974, "c": 9.848}, "sites": [["Pb", "8c", 0.1463, 0.1744, 0.2387], ["V", "8c", 0.0821, 0.5969, 0.9492], ["Se", "8c", 0.1733, 0.5884, 0.5517], ["O", "8c", 0.0463, 0.016, 0.3732], ["O", "8c", 0.1323, 0.6074, 0.3873], ["O", "8c", 0.139, 0.1515, 0.5669], ["O", "8c", 0.1766, 0.6676, 0.8386], ["O", "8c", 0.2313, 0.0409, 0.055], ["F", "8c", 0.0974, 0.7011, 0.0999]], "relaxed_in": "r²SCAN", "starting_structure": "a measured one from the Crystallography Open Database"}, "values": {"band_gap_by_the_optimally_tuned_hybrid_in_eV": 4.73, "excess_of_the_least_direct_gap_over_the_band_gap_by_the_optimally_tuned_hybrid_in_eV": 0, "tuned_share_of_exact_exchange_at_short_range_in_%": 25.3, "spread_of_the_Wannier_function_that_it's_tuned_on_in_Å²": 1.09}, "notes_on_the_results": {"notes": ["At long range the share is 24.5%, the inverse of the electronic permittivity, which by perturbation theory in r²SCAN is 4.08, the mean of the principal values 3.84, 4.04 and 4.37.", "The share at short range was tuned on a Wannier function of the topmost isolated valence bands (18 per formula unit). Of the functions nearest to O, which make up 93% of the levels near the valence top, it had the highest mean level in a first trial. Its centre is at O, and its spread is 1.09 Å².", "In exact theory, taking an electron out of the highest filled level costs just that level's depth. A solid's bands are too spread out to show whether a hybrid obeys this, so it is asked of the function. In a cell of 72 atoms, with 0.47 eV added for the hole's periodic images, taking the electron out cost 0.01 eV more than the depth at a share of 25%, and 0.21 eV less than the depth at a share of 30%. A straight line through those gives the tuned share, 25.3%. An error of a tenth in the images' term would move that by 1.1 points.", "Band gap in the tuned hybrid, with spin–orbit coupling: 4.73 eV, direct, at Γ. Without the coupling the band gap is 4.78 eV."]}, "run_times": {"this_calculation": ["Our DFT code, r²SCAN DFPT permittivity and Born charges with their ground state (72 atoms, 12 k-points, further k-points of its own for the field's response): 96 s on 16 vCPUs (Intel Xeon).", "pydefect, image-charge correction: 2 s on 4 vCPUs (AMD EPYC).", "Our DFT code, PBE0 single point with band energies (72 atoms, 4 k-points, bands at 7 k-points): 18 min on 32 vCPUs (Intel Xeon).", "Our DFT code, range-separated hybrid single point (72 atoms, 4 k-points): 4.7 min on 32 vCPUs (Intel Xeon).", "Our DFT code, r²SCAN+SOC single point with band energies (72 atoms, 8 k-points, with a search for the band edges over many further k-points): 2.2 min on 16 vCPUs (Intel Xeon).", "Our DFT code, PBE0+SOC single point with band energies (72 atoms, 4 k-points, bands at 1 k-point): 53 min on 16 vCPUs (AMD EPYC)."]}}